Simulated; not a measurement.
{"formula": "Cu5Al2Si", "space_group": "Pbam", "property": "orbital make-up of the electronic states", "method": {"name": "r²SCAN, with Löwdin's projections of the states", "program": "our DFT code", "known_error": "In our tests on 61 crystals, our DFT code and VASP agreed within 0.05 eV on a centre and 1 point on a share nine times in ten, but another choice of orbitals often changes a share by 10 to 60% of itself, and typically moves a centre by 0.1 eV, or by 0.3 for an early metal's d and 0.7 for a metal's p."}, "notes": ["Our DFT code projects the states on free atoms' orbitals, made orthogonal by Löwdin's method, and our own script averages over energy, so counts and shares are approximate.", "A shell's centre is the mean energy of the middle 80% of its filled states, over all its element's atoms, and its marks are the means around their 10% and 90% points. Its count includes its share of the bonds, so a formally empty shell has one too.", "Energies are from the Fermi level, and states are counted down to −12 eV, or −17 for Al 3p and Si 3p. A shell may have gaps between its marks, so its centre is a mean and needn't be a level. Weight in a distant band can pull a mark far out, and the centre too.", "Densities of states are of both spins, and are converged to about 5%, except beside narrow peaks and in dips. Those at the Fermi level are averaged over about 0.1 eV, so beside a steep edge they take in its tail.", "The rest of the states lies in shells that aren't named, such as most elements' outer s, or in no orbital, as between the atoms. Most metals' empty p shells aren't projected on, so their neighbours' counts and shares take in part of that weight."], "structure": {"cell": {"a": 5.196, "b": 10.288, "c": 3.683}, "sites": [["Cu", "2a", 0, 0, 0], ["Cu", "4g", 0.0098, 0.2571, 0], ["Cu", "4h", 0.2366, 0.6185, 0.5], ["Al", "4h", 0.2288, 0.8661, 0.5], ["Si", "2c", 0, 0.5, 0]], "relaxed_in": "r²SCAN", "starting_structure": "a calculated one from the Alexandria database"}, "values": {"filled_shells": {"Cu 3d": {"electrons_per_atom": 9.7, "centre_eV": -3.99, "lower_mark_eV": -5.3, "upper_mark_eV": -2.8}, "Al 3p": {"electrons_per_atom": 2.7, "centre_eV": -4.56, "lower_mark_eV": -9.3, "upper_mark_eV": -0.8}, "Si 3p": {"electrons_per_atom": 3.2, "centre_eV": -4.81, "lower_mark_eV": -8.5, "upper_mark_eV": -1.0}}, "states_at_the_fermi_level_per_eV_per_atom": 0.28, "mean_states_per_eV_per_atom_in_ranges_from_the_fermi_level": {"−1.5 to 0 eV": 0.28, "−0.3 to 0 eV": 0.25, "0 to 0.3 eV": 0.23, "0 to 1.5 eV": 0.27}, "shares_at_the_fermi_level_percent": {"Al 3p": 29, "Cu 3d": 20, "Si 3p": 13, "the rest": 37}, "states_at_the_fermi_level_per_eV_per_atom_of_its_element": {"Cu 3d": 0.091, "Al 3p": 0.33, "Si 3p": 0.3}}, "ground_state": {"method": "r²SCAN", "program": "our DFT code", "energy_above_hull_meV_per_atom": 77, "magnetic_order": "none"}, "notes_on_the_results": {"notes": ["Within 1.5 eV of the Fermi level the density of states, per eV and atom and averaged over about 0.1 eV, is highest (0.36) at the lower end of that range. Within 1.5 eV of the Fermi level it is lowest (0.20) at +0.25 eV."]}, "run_times": {"this_property": ["Our DFT code, r²SCAN single point with density of states (16 atoms, 280 k-points, 1,638-point k-mesh for the density of states): 50 s on 16 vCPUs (Intel Xeon)."]}}